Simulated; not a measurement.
{"material": "Pm-3m RuAl(100) on I4/mcm Ta₂B(211)", "family": "joints between two conductors", "design": {"substrate": "Ta2B", "film": "RuAl", "fit": 1}, "method": "One abrupt interface between two stoichiometric slabs in vacuum, at 0 K, with the film strained to the substrate. Indices are on the axes of each space group's standard setting. Each crystal was relaxed beforehand in r²SCAN+rVV10 in VASP. The learned potential PET-MAD ranked its faces and endings, and with D3 chose the arrangement, and but for magnetic metals and some other magnets set the film's thinning and inner displacements and each slab's far face, which DFT holds as they are. r²SCAN+rVV10 in our DFT code (PAW, 480 eV, dipole correction) relaxed up to 6 Å on each side of the interface, and the same atoms of each slab alone, for up to three pairs of endings. The values are those of the pair with the highest work of separation less the cost of its two cuts, which is the potential's less what the bare slabs gain in DFT.", "check_against_measurements": {"summary": "The works were compared with published values for 30 pairs. The 6 pairs of solid elements, whose values rest on estimated surface energies, were 0.27 J/m² off (root mean square), but the 24 of a metal on a carbide, nitride or boride, mostly measured as liquid drops and then raised by 28% (the median by which the solid metals' calculated surface energies exceed their liquids' measured surface tensions), were 1.3 J/m² too high on average, and their differences hardly beat predicting none (1.15 against 1.26 J/m²). The work functions of 41 faces, nearly all of elements, were 0.31 eV off, and 0.11 eV too low on average. Works between other compounds, and the distance, are unchecked. About a fifth of the library was added after this comparison: most of its magnets, ordered alloys and semimetals, every crystal of over 24 atoms, and those with Pr, Nd or a noble gas.", "properties": {"work of separation": {"bar": "missed, with an error in a change of 1.18 J/m², against a bar of 0.45 and 1.44 for predicting no change", "least_change_taken_as_resolved": "1.45 J/m²"}, "contact potential": {"bar": "missed, with an error in a change of 0.41 eV, against a bar of 0.30 and 0.82 for predicting no change", "least_change_taken_as_resolved": "0.45 eV"}}}, "warnings": ["Nothing tests how far the two crystals would react in time, or whether this interface could be grown. Other faces, endings or oxygen contents can give very different values."], "substrate": {"formula": "Ta2B", "space_group": "I4/mcm", "lattice_lengths_A": [5.768, 5.768, 4.861], "face": "(211)", "cells_in_the_ending": 1, "outer_planes_before_relaxing": "TaB, Ta₂ at 0.6 Å, TaB at 1.0 Å, TaB at 2.4 Å", "on_the_relaxed_bare_face": "each element's outermost atom lies at a depth of 0.0 Å for B and 0.1 Å for Ta", "bare_work_function_eV": 4.59}, "film": {"formula": "RuAl", "space_group": "Pm-3m", "lattice_lengths_A": [2.979, 2.979, 2.979], "face": "(100)", "cells_in_the_ending": 1, "outer_planes_before_relaxing": "Ru, Al at 1.5 Å, Ru at 3.0 Å", "on_the_relaxed_bare_face": "each element's outermost atom lies at a depth of 0.0 Å for Ru and 1.5 Å for Al", "note": "The lattice lengths are the unstrained crystal's, and the bare levels the strained film's.", "bare_work_function_eV": 4.61}, "fit": "8 cells of RuAl(100) on 2 of Ta₂B(211), with [01-1] along [11-3], in 71.0 Å² and 136 atoms; the film is strained by +0.9% and −0.9% in the plane and +0.2% along its normal", "values": {"work_of_separation_J_per_m2": 5.98, "shortest_distance_across_A": 2.09, "contact_potential_eV": 0.02}, "standard_errors": {}, "definitions": {"work_of_separation_J_per_m2": "The energy to part the interface into two relaxed slabs, with the film still strained.", "shortest_distance_across_A": "The shortest distance between an atom of the substrate and one of the film.", "contact_potential_eV": "The film's work function less the substrate's, on the bare faces that join."}, "search": ["the learned potential PET-MAD, with D3's dispersion, relaxed 32 placings of 2 pairs of endings, and has a work of separation of 6.15 J/m² for this one", "Ta₂B ends, before relaxing and in one cell of its face, in TaB, Ta₂ at 0.6 Å, TaB at 1.0 Å, TaB at 2.4 Å", "RuAl ends, before relaxing and in one cell of its face, in Ru, Al at 1.5 Å, Ru at 3.0 Å"], "other_endings": [], "bonding": "shortest distance across 2.09 Å (Ru–B, the film's atom first); contacts within 1.17 times their covalent radii and 0.7 Å of both atoms' shortest: Ru–B 7.0 per nm² at 2.09–2.51 Å, Ru–Ta 24.0 per nm² at 2.37–2.96 Å", "structure": {"cell_A": [[3.733, 7.475, 0.0], [-5.763, 7.475, 0.0], [0.0, 0.0, 38.4]], "symbols": "B Ta Ta Ta Ta B B Ta Ta Ta Ta B B Ta Ta Ta Ta B B Ta Ta Ta Ta B B Ta Ta Ta Ta B B Ta Ta Ta Ta B B Ta Ta Ta Ta B B Ta Ta Ta Ta B B Ta Ta Ta Ta B B Ta Ta Ta Ta B B Ta Ta Ta Ta B B Ta Ta Ta Ta B Al Ru Al Ru Al Ru Al Ru Al Ru Al Ru Al Ru Al Ru Al Ru Al Ru Al Ru Al Ru Al Ru Al Ru Al Ru Al Ru Al Ru Al Ru Al Ru Al Ru Al Ru Al Ru Al Ru Al Ru Al Ru Al Ru Al Ru Al Ru Al Ru Al Ru Al Ru Al Ru", "substrate_atoms": 72, "positions_from_the_learned_potential_A": [[0.86, 3.3, 7.26], [3.28, 7.02, 7.35], [-2.56, 11.28, 7.44], [-3.72, 8.74, 7.6], [0.88, 5.66, 7.86], [-1.21, 9.42, 7.92], [1.95, 7.22, 9.36], [0.84, 3.44, 9.55], [-5.11, 7.81, 9.77], [-2.49, 12.7, 9.8], [-2.59, 9.63, 10.12], [0.96, 5.83, 10.27], [-0.48, 3.79, 11.59], [2.06, 7.36, 11.75], [1.98, 4.27, 12.08], [0.74, 1.78, 12.09], [-0.35, 6.18, 12.47], [-2.65, 9.62, 12.66], [-3.9, 7.87, 13.79], [-0.43, 3.85, 13.98], [-1.52, 8.27, 14.36], [2.05, 5.74, 14.35], [-3.85, 10.13, 14.71], [-0.27, 6.26, 14.83], [-2.75, 11.65, 16.17], [-3.95, 7.94, 16.39], [0.69, 4.74, 16.56], [-1.36, 9.75, 16.69], [3.11, 6.56, 16.86], [-3.71, 10.24, 17.1], [0.11, 0.58, 18.37], [-2.71, 11.81, 18.55], [-2.45, 8.95, 18.99], [0.79, 6.05, 18.88], [0.7, 2.59, 19.23], [3.09, 6.61, 19.17], [-0.16, 10.78, 7.26], [-1.47, 7.02, 7.35], [-1.55, 3.81, 7.44], [1.03, 8.74, 7.6], [-3.87, 5.66, 7.86], [-0.2, 1.94, 7.92], [-2.8, 7.22, 9.36], [-0.18, 10.92, 9.55], [-0.36, 7.81, 9.77], [-1.47, 5.22, 9.8], [-1.58, 2.16, 10.12], [-3.78, 5.83, 10.27], [-1.49, 11.27, 11.59], [-2.69, 7.36, 11.75], [-2.77, 4.27, 12.08], [-0.28, 9.25, 12.09], [-1.37, 13.65, 12.47], [-1.64, 2.15, 12.66], [0.85, 7.87, 13.79], [-1.45, 11.32, 13.98], [-0.51, 0.8, 14.35], [-2.7, 5.76, 14.38], [0.89, 10.16, 14.71], [-1.26, 13.76, 14.84], [-1.75, 4.23, 16.19], [0.82, 7.86, 16.29], [-0.31, 12.35, 16.66], [-0.5, 2.22, 16.67], [-1.59, 6.65, 16.92], [1.01, 10.37, 17.12], [-0.43, 8.04, 18.49], [-1.49, 4.44, 18.6], [1.72, 8.82, 18.96], [-4.03, 6.56, 19.05], [-0.19, 11.02, 19.3], [-1.47, 6.73, 19.25], [-4.49, 6.9, 31.14], [-2.58, 5.96, 29.88], [-4.49, 6.89, 28.32], [-2.58, 5.96, 26.87], [-4.49, 6.88, 25.39], [-2.59, 5.91, 23.93], [-4.45, 6.82, 22.47], [-2.5, 5.85, 20.91], [0.3, 2.23, 31.14], [-3.56, 8.76, 29.88], [0.3, 2.22, 28.32], [-3.56, 8.76, 26.87], [0.29, 2.24, 25.39], [-3.58, 8.79, 23.95], [0.29, 2.31, 22.44], [-3.61, 8.72, 21.08], [-0.68, 5.03, 31.14], [1.23, 4.09, 29.88], [-0.68, 5.03, 28.32], [1.23, 4.09, 26.87], [-0.66, 5.03, 25.39], [1.25, 4.12, 23.91], [-0.65, 5.02, 22.46], [1.26, 4.28, 20.89], [-1.65, 7.83, 31.14], [0.26, 6.89, 29.88], [-1.65, 7.83, 28.32], [0.26, 6.89, 26.87], [-1.65, 7.82, 25.4], [0.26, 6.91, 23.89], [-1.76, 7.76, 22.58], [0.07, 7.06, 20.95], [-2.62, 10.63, 31.14], [-0.72, 9.7, 29.88], [-2.62, 10.63, 28.32], [-0.72, 9.7, 26.87], [-2.62, 10.64, 25.39], [-0.72, 9.69, 23.89], [-2.63, 10.67, 22.41], [-0.73, 9.47, 21.03], [2.16, 5.96, 31.14], [-1.69, 12.5, 29.88], [2.17, 5.96, 28.32], [-1.69, 12.5, 26.87], [2.17, 5.98, 25.38], [-1.7, 12.49, 23.88], [2.16, 6.06, 22.43], [-1.73, 12.6, 20.83], [1.19, 8.77, 31.14], [3.1, 7.83, 29.88], [1.19, 8.76, 28.32], [3.1, 7.83, 26.87], [1.2, 8.76, 25.38], [3.14, 7.84, 23.87], [1.3, 8.77, 22.45], [3.29, 7.88, 20.8], [0.22, 11.57, 31.14], [-1.61, 3.16, 29.88], [0.22, 11.57, 28.32], [-1.61, 3.16, 26.87], [0.2, 11.55, 25.39], [-1.61, 3.17, 23.9], [0.18, 11.52, 22.4], [-1.6, 3.11, 20.85]], "relaxed_positions_A": [[0.86, 3.3, 7.26], [3.28, 7.02, 7.35], [-2.56, 11.28, 7.44], [-3.72, 8.74, 7.6], [0.88, 5.66, 7.86], [-1.21, 9.42, 7.92], [1.95, 7.22, 9.36], [0.84, 3.44, 9.55], [-5.11, 7.81, 9.77], [-2.49, 12.7, 9.8], [-2.59, 9.63, 10.12], [0.96, 5.83, 10.27], [-0.48, 3.79, 11.59], [2.06, 7.36, 11.75], [1.98, 4.27, 12.08], [0.74, 1.78, 12.09], [-0.35, 6.18, 12.47], [-2.65, 9.62, 12.66], [-3.9, 7.87, 13.79], [-0.43, 3.85, 13.98], [-1.51, 8.27, 14.36], [2.02, 5.75, 14.36], [-3.85, 10.13, 14.71], [-0.31, 6.21, 14.87], [-2.74, 11.69, 16.15], [-3.94, 7.9, 16.35], [0.69, 4.73, 16.59], [-1.42, 9.74, 16.67], [3.12, 6.58, 16.9], [-3.78, 10.22, 17.11], [0.24, 0.58, 18.42], [-2.71, 11.8, 18.57], [-2.6, 8.87, 18.91], [0.79, 6.06, 18.92], [0.65, 2.7, 19.34], [3.15, 6.62, 19.21], [-0.16, 10.78, 7.26], [-1.47, 7.02, 7.35], [-1.55, 3.81, 7.44], [1.03, 8.74, 7.6], [-3.87, 5.66, 7.86], [-0.2, 1.94, 7.92], [-2.8, 7.22, 9.36], [-0.18, 10.92, 9.55], [-0.36, 7.81, 9.77], [-1.47, 5.22, 9.8], [-1.58, 2.16, 10.12], [-3.78, 5.83, 10.27], [-1.49, 11.27, 11.59], [-2.69, 7.36, 11.75], [-2.77, 4.27, 12.08], [-0.28, 9.25, 12.09], [-1.37, 13.65, 12.47], [-1.64, 2.15, 12.66], [0.85, 7.87, 13.79], [-1.45, 11.32, 13.98], [-0.5, 0.79, 14.36], [-2.72, 5.75, 14.37], [0.9, 10.15, 14.73], [-1.32, 13.7, 14.87], [-1.74, 4.23, 16.17], [0.81, 7.85, 16.3], [-0.31, 12.29, 16.66], [-0.49, 2.2, 16.69], [-1.6, 6.63, 16.92], [0.99, 10.31, 17.13], [-0.47, 8.09, 18.49], [-1.54, 4.42, 18.58], [1.77, 8.77, 19.0], [-3.99, 6.4, 19.01], [-0.2, 10.95, 19.34], [-1.49, 6.72, 19.22], [-4.48, 6.9, 31.22], [-2.57, 5.97, 29.96], [-4.48, 6.9, 28.4], [-2.57, 5.97, 26.95], [-4.48, 6.89, 25.48], [-2.61, 5.89, 24.0], [-4.42, 6.85, 22.5], [-2.46, 5.84, 20.94], [0.31, 2.23, 31.22], [-3.55, 8.77, 29.96], [0.31, 2.23, 28.4], [-3.55, 8.77, 26.95], [0.28, 2.25, 25.48], [-3.58, 8.8, 24.0], [0.29, 2.34, 22.5], [-3.59, 8.82, 21.09], [-0.67, 5.04, 31.22], [1.24, 4.1, 29.96], [-0.67, 5.03, 28.4], [1.24, 4.1, 26.95], [-0.66, 5.03, 25.47], [1.26, 4.12, 23.98], [-0.65, 5.02, 22.55], [1.29, 4.35, 20.95], [-1.64, 7.84, 31.22], [0.27, 6.9, 29.96], [-1.64, 7.84, 28.4], [0.27, 6.9, 26.95], [-1.64, 7.82, 25.47], [0.28, 6.9, 23.97], [-1.76, 7.75, 22.68], [0.1, 7.01, 21.03], [-2.62, 10.64, 31.22], [-0.71, 9.7, 29.96], [-2.62, 10.64, 28.4], [-0.71, 9.7, 26.95], [-2.6, 10.64, 25.47], [-0.71, 9.68, 23.93], [-2.6, 10.68, 22.49], [-0.79, 9.33, 20.98], [2.17, 5.97, 31.22], [-1.68, 12.51, 29.96], [2.17, 5.97, 28.4], [-1.68, 12.51, 26.95], [2.19, 5.98, 25.46], [-1.68, 12.51, 23.94], [2.2, 6.07, 22.54], [-1.76, 12.6, 20.87], [1.2, 8.77, 31.22], [3.11, 7.83, 29.96], [1.2, 8.77, 28.4], [3.11, 7.83, 26.95], [1.21, 8.77, 25.45], [3.16, 7.86, 23.95], [1.31, 8.75, 22.5], [3.34, 7.9, 20.85], [0.22, 11.58, 31.22], [-1.6, 3.16, 29.96], [0.22, 11.57, 28.4], [-1.6, 3.16, 26.95], [0.2, 11.54, 25.48], [-1.63, 3.17, 23.94], [0.14, 11.51, 22.42], [-1.64, 3.12, 20.9]], "largest_force_eV_per_A": 0.066}, "run_times": ["structure search with the learned potential PET-MAD and D3 (136 atoms): 251 s on 16 vCPUs (AMD EPYC).", "r²SCAN+rVV10 relaxation of a slab in our DFT code, 3 runs (64 to 136 atoms): 54 to 211 s each on 16 vCPUs (AMD EPYC, Intel Xeon).", "r²SCAN+rVV10 single point of a slab in our DFT code, 3 runs (64 to 136 atoms): 38 to 398 s each on 16 vCPUs (AMD EPYC, Intel Xeon)."]}